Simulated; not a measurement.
{"material": "amorphous SiO₂/largely crystalline HfO₂ with an oxide layer of 50% B and 50% Lu", "family": "dipole layers between amorphous silica and largely crystalline hafnia", "design": {"dopant": "B", "codopant": "Lu", "share": 50}, "added_cations_1e14_per_cm2": {"B": 3.63, "Lu": 3.63}, "method": "Learned potentials made this structure. NEP89 quenched the two films, and PET-MAD relaxed them, and then, with every mass set to 25 u, melted the middle of the stack at 5000 K, held it at 3200 K for 4.5 ps, cooled it to 1400 K in 9 ps and then to 100 K, and relaxed it. r²SCAN at 500 eV (PAW, Γ point, dipole correction) then relaxed it for up to 12 steps, towards 0.12 eV/Å. Atoms tagged 0 stayed where the potentials put them, and those tagged 2 moved as one body. The undoped stacks' and crystalline oxides' values were calculated beforehand in the DFT code, with the same PAW files. A threshold shift is the vacuum step of a blank, which is the same stack with a layer of HfO₂, less this stack's.", "check_against_measurements": "This method missed its check: for six elements, differences between mean shifts were 0.32 V off, where 0.25 was allowed and predicting no change gives 0.44. That supports a large change's direction, and not its size. The other quantities are unchecked. No measured shift was compared for B. No measured shift was compared for Lu.", "limits": "There is no silicon channel, gate metal or fixed charge, and the layer was put at the interface by hand. The potentials have no explicit long-range electrostatics. PET-MAD's energies favour large dipoles more than r²SCAN's do, so it probably exaggerates differences between layers. The slab's free faces can set its gap. The melt's height is fixed by an assumed volume for each oxide, which the added thickness mostly repeats.", "note": "This is one small glass. Its step scatters from glass to glass by 0.6 to 1.2 V, depending on the layer, so only the mean of many is a prediction. A state's shares are as the DFT code divides it among the atoms, and another division would give other shares.", "zero_of_the_shifts": "The blank only adds HfO₂ to HfO₂, which should shift nothing, yet its vacuum step lies 0.26 ± 0.05 V from that of the stack with no layer, for an unknown cause. So the zero of these shifts is unsure by about that much, and those from the blank were mostly more negative than the measured ones. This layer's mean shift is negative from the blank and positive from the stack with no layer, so the calculation doesn't show which way it moves a threshold.", "threshold_shift_of_all_cells_V": {"mean": -0.141, "standard_error": 0.079, "cells": 125, "mean_from_the_stack_with_no_layer": 0.133}, "r2SCAN": {"vacuum_step_hafnia_less_silica_eV": -1.76, "slab_gap_eV": 4.03, "highest_filled_state_shares": {"Si": 0.0, "O": 0.93, "Hf": 0.04, "Lu": 0.02, "B": 0.01}, "lowest_empty_state_shares": {"Si": 0.0, "O": 0.39, "Hf": 0.6, "Lu": 0.0, "B": 0.0}, "threshold_shift_V": -0.093, "largest_force_left_eV_per_angstrom": 0.11, "dopants": {"B": {"effective_coordination_number": 2.98, "oxygen_bond_angstrom": 1.375, "share_of_its_oxygens_on_Si": 0.09, "share_of_its_oxygens_on_Hf": 0.73}, "Lu": {"effective_coordination_number": 5.11, "oxygen_bond_angstrom": 2.19, "share_of_its_oxygens_on_Si": 0.55, "share_of_its_oxygens_on_Hf": 0.6}}, "Si_O_Si_bridges": 42, "oxygens_on_one_Si": 12, "O_O_bonds": 0}, "structure_from_the_learned_potentials": {"cell_angstrom": [10.5, 10.5, 29.0], "elements": "Si Si Si O O O O O Si O O O O O O O O O Si O Si O O O Si O O O O O Si O Si O O Si Si O Si Si Si O O O Si O O O Si O O Si O Si Si O O O O O O O O Si O O O Si Si O Si Si Hf O O Hf Hf O Hf O O O O O O Hf O Hf O Hf Hf O O Hf Hf O O O O Hf O O Hf O O O O Hf Hf Hf O Hf O O O O O Hf O O O O O Hf O Hf Hf O Hf O O O Hf O Hf O O O O O Hf O O O O O Lu B Lu B O O O O O O B B O O O Lu Lu O", "tags": "10100011001001011011010010101011010110001111011001101101000110010101100012212221222112122222121212221112112111221111212111212122111122222121112111111111111111111111", "positions_angstrom": [[5.818, 7.78, 11.442], [5.356, 6.507, 5.925], [5.507, 1.713, 9.245], [4.18, 5.397, 5.764], [1.628, 4.806, 5.692], [1.114, 8.47, 7.859], [5.03, 2.856, 10.261], [3.74, 5.366, 14.355], [8.049, 5.33, 6.137], [6.78, 2.412, 8.59], [1.763, 0.821, 12.441], [6.089, 2.103, 6.073], [2.906, 4.525, 7.988], [8.802, 3.611, 13.441], [0.042, 10.028, 6.06], [0.276, 4.352, 11.951], [4.677, 7.054, 12.392], [6.75, 5.894, 5.331], [2.854, 5.568, 9.206], [6.07, 9.247, 12.092], [1.043, 8.726, 6.267], [5.342, 8.019, 9.899], [2.514, 9.02, 5.707], [9.442, 9.755, 8.393], [0.913, 1.129, 9.528], [4.476, 9.098, 7.611], [9.597, 6.066, 13.542], [7.927, 3.803, 6.645], [3.098, 3.071, 11.878], [8.487, 1.21, 6.842], [0.239, 4.189, 10.348], [2.475, 1.296, 9.993], [0.017, 8.71, 9.017], [9.338, 4.843, 9.703], [3.513, 2.834, 6.051], [2.912, 1.467, 11.571], [0.45, 0.35, 13.207], [0.571, 7.324, 5.606], [4.574, 1.642, 6.424], [4.758, 7.742, 8.445], [4.333, 3.908, 11.236], [9.631, 0.548, 12.234], [4.244, 0.676, 11.988], [6.772, 1.242, 12.56], [0.358, 5.767, 6.045], [0.298, 2.576, 10.129], [0.694, 9.984, 9.949], [5.62, 6.753, 7.507], [9.351, 6.058, 8.571], [1.418, 5.228, 9.891], [0.117, 1.514, 14.323], [4.083, 9.208, 6.03], [3.918, 5.193, 10.357], [0.46, 4.442, 16.169], [9.804, 0.37, 7.264], [9.747, 7.383, 9.459], [4.896, 7.964, 5.306], [0.142, 5.61, 7.666], [4.504, 1.344, 8.029], [5.966, 0.436, 10.099], [6.345, 5.966, 14.183], [0.369, 1.413, 7.969], [4.37, 0.25, 5.606], [4.937, 5.796, 13.418], [9.456, 5.36, 5.31], [6.71, 8.246, 16.03], [3.315, 7.041, 8.611], [10.178, 4.54, 13.412], [5.786, 0.281, 11.716], [8.207, 6.273, 7.457], [3.06, 4.377, 6.365], [7.349, 2.369, 7.053], [8.508, 1.545, 13.451], [9.872, 5.196, 23.638], [6.376, 8.003, 23.693], [8.36, 10.224, 19.564], [1.126, 9.154, 23.262], [9.874, 10.446, 23.639], [8.123, 3.903, 23.267], [6.332, 3.694, 19.799], [1.124, 7.684, 21.872], [1.122, 5.16, 21.68], [2.873, 5.196, 23.634], [0.93, 1.681, 18.385], [9.983, 8.98, 19.304], [2.874, 1.32, 22.164], [2.863, 1.05, 20.003], [8.126, 9.153, 23.267], [6.371, 2.753, 23.694], [6.373, 1.317, 22.169], [1.124, 3.904, 23.262], [8.122, 2.432, 21.88], [6.336, 6.264, 20.034], [2.875, 6.57, 22.164], [7.921, 5.037, 19.564], [4.632, 10.409, 21.681], [10.253, 5.873, 16.369], [2.875, 8.006, 23.689], [4.629, 5.16, 21.682], [4.624, 3.904, 23.264], [4.609, 3.345, 17.88], [3.132, 6.566, 19.985], [1.022, 10.456, 19.46], [8.125, 7.683, 21.878], [4.363, 0.862, 18.06], [9.762, 6.231, 20.041], [8.123, 5.157, 21.684], [6.096, 7.427, 17.666], [9.828, 7.317, 18.021], [2.814, 2.299, 18.106], [4.627, 7.684, 21.876], [9.872, 1.318, 22.167], [1.488, 9.928, 17.358], [9.863, 0.965, 20.17], [7.148, 6.9, 11.41], [2.099, 7.479, 15.536], [8.123, 10.408, 21.684], [7.611, 9.926, 16.448], [6.373, 5.194, 23.641], [7.09, 9.071, 18.49], [9.941, 4.045, 18.862], [1.829, 4.205, 17.033], [1.122, 10.409, 21.68], [6.171, 2.144, 18.158], [9.877, 8.005, 23.69], [4.488, 10.228, 19.611], [4.628, 9.154, 23.265], [1.122, 2.433, 21.873], [1.102, 5.133, 19.517], [2.368, 1.339, 16.277], [6.372, 0.851, 19.858], [0.748, 4.258, 14.586], [6.375, 6.567, 22.168], [4.625, 2.434, 21.875], [9.873, 6.569, 22.166], [6.374, 10.444, 23.643], [2.875, 10.446, 23.632], [9.521, 8.561, 16.476], [2.872, 2.756, 23.688], [5.356, 4.504, 12.364], [4.694, 4.814, 19.526], [4.928, 5.762, 17.799], [9.874, 2.755, 23.691], [1.194, 6.63, 18.316], [8.832, 0.526, 17.791], [2.65, 8.981, 19.794], [3.328, 5.753, 16.303], [3.393, 7.857, 19.553], [0.067, 7.649, 14.831], [2.419, 10.475, 16.456], [2.758, 3.938, 19.55], [3.172, 9.674, 15.678], [4.2, 7.705, 16.475], [7.935, 3.377, 17.976], [6.491, 1.062, 16.602], [0.521, 9.388, 13.843], [9.27, 3.447, 17.824], [3.151, 8.311, 15.875], [4.635, 8.247, 19.039], [9.909, 3.197, 16.609], [7.972, 6.373, 18.016], [0.007, 0.971, 16.403], [7.639, 5.472, 12.745], [8.536, 0.324, 14.978]]}, "structure_after_r2SCAN": {"cell_angstrom": [10.5, 10.5, 29.0], "elements": "Si Si Si O O O O O Si O O O O O O O O O Si O Si O O O Si O O O O O Si O Si O O Si Si O Si Si Si O O O Si O O O Si O O Si O Si Si O O O O O O O O Si O O O Si Si O Si Si Hf O O Hf Hf O Hf O O O O O O Hf O Hf O Hf Hf O O Hf Hf O O O O Hf O O Hf O O O O Hf Hf Hf O Hf O O O O O Hf O O O O O Hf O Hf Hf O Hf O O O Hf O Hf O O O O O Hf O O O O O Lu B Lu B O O O O O O B B O O O Lu Lu O", "tags": "10100011001001011011010010101011010110001111011001101101000110010101100012212221222112122222121212221112112111221111212111212122111122222121112111111111111111111111", "positions_angstrom": [[5.736, 7.791, 11.452], [5.356, 6.507, 5.925], [5.492, 1.726, 9.25], [4.18, 5.397, 5.764], [1.628, 4.806, 5.692], [1.114, 8.47, 7.859], [5.018, 2.852, 10.298], [3.473, 5.434, 14.302], [8.049, 5.33, 6.137], [6.78, 2.412, 8.59], [1.603, 0.85, 12.542], [6.089, 2.103, 6.073], [2.906, 4.525, 7.988], [8.645, 3.627, 13.309], [0.042, 10.028, 6.06], [0.267, 4.369, 11.99], [4.558, 7.083, 12.374], [6.75, 5.894, 5.331], [2.834, 5.569, 9.202], [5.999, 9.253, 12.113], [1.043, 8.726, 6.267], [5.311, 8.037, 9.903], [2.514, 9.02, 5.707], [9.442, 9.755, 8.393], [0.856, 1.13, 9.544], [4.476, 9.098, 7.611], [9.363, 6.089, 13.45], [7.927, 3.803, 6.645], [3.033, 3.03, 11.906], [8.487, 1.21, 6.842], [0.212, 4.199, 10.371], [2.402, 1.287, 10.047], [0.017, 8.71, 9.017], [9.323, 4.852, 9.709], [3.513, 2.834, 6.051], [2.782, 1.428, 11.636], [0.237, 0.373, 13.237], [0.571, 7.324, 5.606], [4.574, 1.642, 6.424], [4.758, 7.742, 8.445], [4.25, 3.878, 11.252], [9.457, 0.588, 12.214], [4.092, 0.581, 12.004], [6.578, 1.304, 12.523], [0.358, 5.767, 6.045], [0.237, 2.58, 10.152], [0.655, 9.982, 9.971], [5.62, 6.753, 7.507], [9.351, 6.058, 8.571], [1.4, 5.22, 9.897], [-0.196, 1.499, 14.363], [4.083, 9.208, 6.03], [3.881, 5.165, 10.36], [-0.185, 4.549, 16.236], [9.804, 0.37, 7.264], [9.751, 7.381, 9.456], [4.896, 7.964, 5.306], [0.142, 5.61, 7.666], [4.504, 1.344, 8.029], [5.878, 0.423, 10.101], [6.129, 5.983, 14.232], [0.369, 1.413, 7.969], [4.37, 0.25, 5.606], [4.733, 5.847, 13.441], [9.456, 5.36, 5.31], [6.052, 8.409, 16.011], [3.315, 7.041, 8.611], [9.998, 4.588, 13.363], [5.65, 0.268, 11.707], [8.207, 6.273, 7.457], [3.06, 4.377, 6.365], [7.349, 2.369, 7.053], [8.302, 1.585, 13.409], [9.121, 5.232, 23.683], [5.624, 8.039, 23.739], [7.611, 10.324, 19.587], [0.375, 9.19, 23.308], [9.123, 10.482, 23.684], [7.372, 3.939, 23.312], [5.599, 3.759, 19.807], [0.373, 7.72, 21.917], [0.371, 5.196, 21.725], [2.122, 5.232, 23.679], [0.211, 1.749, 18.451], [9.216, 9.049, 19.348], [2.123, 1.356, 22.209], [2.137, 1.098, 20.053], [7.375, 9.189, 23.312], [5.62, 2.789, 23.74], [5.622, 1.353, 22.214], [0.372, 3.94, 23.307], [7.37, 2.468, 21.926], [5.607, 6.321, 20.098], [2.124, 6.606, 22.209], [7.196, 5.125, 19.586], [3.881, 10.445, 21.726], [9.557, 5.956, 16.361], [2.124, 8.042, 23.734], [3.878, 5.196, 21.727], [3.873, 3.94, 23.31], [3.864, 3.436, 17.868], [2.412, 6.628, 20.01], [0.28, 10.507, 19.521], [7.374, 7.719, 21.923], [3.676, 0.954, 18.144], [9.014, 6.277, 20.086], [7.372, 5.193, 21.729], [5.408, 7.549, 17.623], [9.09, 7.433, 18.032], [2.098, 2.367, 18.222], [3.875, 7.72, 21.921], [9.121, 1.354, 22.212], [0.788, 9.962, 17.481], [9.121, 1.027, 20.217], [7.057, 6.899, 11.429], [1.496, 7.409, 15.561], [7.372, 10.444, 21.73], [6.976, 10.078, 16.431], [5.622, 5.23, 23.686], [6.364, 9.172, 18.483], [9.224, 4.145, 18.848], [1.125, 4.336, 17.192], [0.371, 10.445, 21.725], [5.436, 2.237, 18.175], [9.126, 8.041, 23.735], [3.772, 10.282, 19.66], [3.876, 9.19, 23.31], [0.371, 2.469, 21.918], [0.381, 5.227, 19.52], [1.722, 1.346, 16.406], [5.65, 0.922, 19.904], [0.365, 4.34, 14.715], [5.624, 6.603, 22.213], [3.873, 2.47, 21.92], [9.122, 6.605, 22.211], [5.623, 10.48, 23.688], [2.124, 10.482, 23.678], [8.886, 8.671, 16.465], [2.121, 2.792, 23.733], [5.202, 4.517, 12.423], [3.972, 4.899, 19.554], [4.288, 5.833, 17.835], [9.123, 2.791, 23.737], [0.432, 6.773, 18.389], [8.15, 0.607, 17.831], [1.936, 9.039, 19.884], [2.811, 5.66, 16.22], [2.667, 7.923, 19.585], [-0.492, 7.724, 14.842], [1.745, 10.481, 16.592], [2.046, 4.008, 19.635], [2.492, 9.65, 15.837], [3.615, 7.656, 16.389], [7.221, 3.471, 17.963], [5.803, 1.154, 16.626], [0.194, 9.407, 13.868], [8.554, 3.556, 17.807], [2.517, 8.278, 15.907], [3.88, 8.317, 19.004], [9.235, 3.302, 16.599], [7.246, 6.478, 18.045], [-0.629, 1.043, 16.454], [7.372, 5.402, 12.742], [8.055, 0.541, 15.062]]}, "run_times": ["melt and quench of 2 cells with the learned potential PET-MAD, 64 runs (164 atoms): 3,859 to 5,714 s each on 4 vCPUs (AMD EPYC, Intel Xeon).", "r²SCAN relaxation, 127 runs (164 atoms): 118 to 786 s each on 16 vCPUs (AMD EPYC, Intel Xeon).", "HSE06 single point, 4 runs (164 atoms): 453 to 815 s each on 16 vCPUs (AMD EPYC, Intel Xeon)."]}